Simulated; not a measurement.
{"formula": "La2CoFeO6", "space_group": "R-3", "property": "band gap and magnetic moments under pressure", "method": {"name": "r²SCAN+U (U = 2.3 eV on Co and 2.5 eV on Fe), from cells of slightly less and more volume with the shape and atoms relaxed, at 0 K", "program": "dft", "known_error": "In our tests of r²SCAN on nine mostly stiff crystals without moments, the gap's dE/d ln V was on average 1.0 eV from the measured one and its dE/dP 7 meV per GPa, though a soft crystal's error per GPa can be many times that, and those tests say nothing of a magnet's slopes."}, "notes": ["The remaining notes are on the crystal's structure and ground state.", "In our tests on oxides, the gap in r²SCAN with a U missed measured ones by 0.5 eV on average, and was about as often too wide as too narrow.", "r²SCAN+U can choose the wrong magnetic order, or give one to a crystal that really has none."], "caution": "Some of these results are doubtful; see the notes after them.", "structure": {"cell": {"a": 5.506, "c": 13.234}, "sites": [["La", "6c", 0, 0, 0.2491], ["Co", "3a", 0, 0, 0], ["Fe", "3b", 0, 0, 0.5], ["O", "18f", 0.0061, 0.4447, 0.7491]], "relaxed_in": "r²SCAN+U (U = 2.3 eV on Co and 2.5 eV on Fe)", "starting_structure": "a calculated one from the Open Quantum Materials Database"}, "values": {"gap_slope_with_pressure_meV_per_GPa": 1.4, "gap_slope_with_log_volume_eV": -0.25, "least_direct_gap_slope_with_log_volume_eV": -0.15, "log_moment_slope_with_log_volume": 0.69, "hydrostatic_bulk_modulus_GPa": 180}, "ground_state": {"method": "r²SCAN+U", "program": "dft", "energy_above_hull_meV_per_atom": 0, "band_gap_eV": 2.07, "magnetic_order": "ferromagnetic"}, "notes_on_the_results": {"notes": ["With 2% less and more volume (steps of 0.02 in ln V), and the shape and atoms relaxed, in the same magnetic order, the pressure changes by +3.76 and −3.44 GPa, which is a bulk modulus of 180 GPa. Each 1% of volume changes a by 0.33% and c by 0.34%.", "The r²SCAN+U gap changes by +4 meV when squeezed and by −6 meV when stretched, so dE/d ln V is −0.25 eV and dE/dP is 1.4 meV per GPa.", "The least direct gap changes by +1 meV when squeezed and by −5 meV when stretched, so its dE/d ln V is −0.15 eV and its dE/dP is 0.8 meV per GPa. The two sides differ, so that slope is rough.", "The integral of the spin density's size, which is 0.56 μB per atom, changes by −1.43% when squeezed and by +1.31% when stretched, so d ln m/d ln V is 0.69. The net moment doesn't change.", "A slope of under 1 eV in the volume is within the method's error, so even its sign is unsure."]}, "run_times": {"this_property": ["r²SCAN+U relaxation in a fixed cell, 11 runs (10 atoms, 7×7×7 k-mesh, spin-polarised): from 22 s (1 step) to 92 s (5 steps) on 16 vCPUs (AMD EPYC), summing to 12 min.", "r²SCAN+U single point with band energies, 3 runs (10 atoms, 7×7×7 k-mesh, spin-polarised): from 21 s to 33 s (both of those: bands at 158 k-points) on 16 vCPUs (AMD EPYC), summing to 84 s.", "Together these used 3.5 vCPU-hours."]}}